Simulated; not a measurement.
{"material": "amorphous La₀.₆Hf₀.₄O₁.₇ on 4H-SiC", "family": "amorphous insulators on GaN and silicon carbide", "design": {"channel": "4H-SiC", "host": "La", "guest": "Hf", "share": 0.4, "nitrogen": 0}, "what": "one cell of amorphous La₀.₆Hf₀.₄O₁.₇", "formula": "Hf15La22O63", "method": "Quenched from the melt with the learned potential PET-MAD, which also gave the vibrations, and relaxed with its cell in r²SCAN (our DFT code). The gap with vibrations is from one snapshot, so its difference from the gap at rest is noisy. A gap is at Γ. It passes over one filled level for every 20 anions, and up to as many empty ones that are spread over fewer than ten atoms. The optical permittivity is from r²SCAN in VASP.", "check_against_measurements": {"summary": "Barriers for holes were compared with 18 photoemission values from three groups, mostly of simple oxides on GaN. A change of insulator within one group's values was 0.63 eV off, against 1.03 eV for predicting no change, but among the metal oxides alone it was hardly better than predicting no change. Barriers for electrons failed the same check (1.6 eV off, no better than no change), and oxynitrides, the interface's own dipole and the other properties are unchecked.", "properties": {"barrier for holes": {"bar": "missed, with an error in a change of 0.63 eV, where 0.5 was allowed and predicting no change gives 1.03", "least_change_taken_as_resolved": "0.65 eV"}}, "failed": {"barrier for electrons": "an error in a change of 1.63 eV, against a bar of 0.50 and 1.60 for predicting no change"}}, "known_limit": "Against 12 measured cases on GaN and SiC, ten of this method's conduction edges were within about 0.8 eV, as often high as low. MgO's was about 3 eV too low, and that of an oxide of Al and Ti 1.5 eV too high. So a change in the barrier for electrons between insulators was no better than predicting none.", "caveats": ["By our own rule, a cell is partly crystallised if its cations' strongest Bragg peak is over half a perfect crystal's. Glassy ones have 0.15 to 0.4 of it, and some lie between.", "The hybrid's gaps of these glasses can miss those of real films by about 2 eV either way. Silica's is 9.9 eV against a measured 8.9 (Afanas'ev and Stesmans, 2000), and MgO's barriers on GaN are 2.3 eV for holes and 0.1 for electrons, against a measured 1.2 and 2.8 (Supardan and colleagues, 2019)."], "quench_ps": 13.8, "partly_crystallised": false, "density_g_cm3": 7.356, "optical_permittivity_zz": 4.175, "gap_ev": {"r2scan": 4.16, "hse06": 5.188, "dielectric_dependent_pbe0": 5.847, "dielectric_dependent_pbe0_with_vibrations": 5.7}, "cations": {"Hf": {"anions_around": 6.0, "median_bond_angstrom": 2.092}, "La": {"anions_around": 7.182, "median_bond_angstrom": 2.516}}, "largest_force_left_ev_angstrom": 0.042, "structure_from_learned_potential": {"lattice_angstrom": [[11.504, 0.0, 0.0], [0.0, 11.504, 0.0], [0.0, 0.0, 11.504]], "sites_fractional": [["Hf", 0.7701, 0.8718, 0.5918], ["Hf", 0.784, 0.7253, 0.3079], ["Hf", 0.9299, 0.7677, 0.0909], ["La", 0.1365, 0.4748, 0.0056], ["La", 0.7632, 0.1729, 0.5402], ["O", 0.6152, 0.4739, 0.0793], ["O", 0.3765, 0.3438, 0.1898], ["Hf", 0.6721, 0.2103, 0.9185], ["O", 0.1277, 0.5055, 0.2294], ["O", 0.2072, 0.8381, 0.8909], ["O", 0.388, 0.6425, 0.813], ["O", 0.6975, 0.0342, 0.9734], ["O", 0.8996, 0.8444, 0.9367], ["Hf", 0.9745, 0.4828, 0.3155], ["O", 0.8868, 0.3332, 0.6485], ["O", 0.0777, 0.3052, 0.0913], ["O", 0.7826, 0.6678, 0.0645], ["O", 0.3755, 0.6947, 0.2797], ["La", 0.4574, 0.3738, 0.5222], ["O", 0.6779, 0.1405, 0.7551], ["La", 0.0004, 0.9891, 0.3315], ["O", 0.8922, 0.4339, 0.9959], ["Hf", 0.2891, 0.6085, 0.6676], ["O", 0.9203, 0.7881, 0.6669], ["La", 0.1818, 0.7074, 0.2127], ["O", 0.3155, 0.6275, 0.4984], ["La", 0.239, 0.2303, 0.8532], ["La", 0.7677, 0.5106, 0.5863], ["O", 0.1998, 0.7772, 0.6339], ["O", 0.3175, 0.8697, 0.1073], ["O", 0.6728, 0.3592, 0.5007], ["O", 0.6334, 0.6287, 0.8672], ["O", 0.6209, 0.1769, 0.3403], ["O", 0.7179, 0.2402, 0.0994], ["O", 0.8666, 0.219, 0.9138], ["La", 0.6656, 0.8268, 0.9681], ["La", 0.479, 0.4461, 0.8409], ["O", 0.5375, 0.9969, 0.2125], ["O", 0.9423, 0.1072, 0.1478], ["O", 0.457, 0.1562, 0.545], ["La", 0.1516, 0.9904, 0.034], ["O", 0.1189, 0.573, 0.6794], ["O", 0.5054, 0.4796, 0.3514], ["O", 0.4876, 0.842, 0.8523], ["O", 0.8538, 0.8159, 0.4378], ["Hf", 0.4616, 0.8359, 0.2121], ["Hf", 0.5101, 0.0562, 0.3996], ["La", 0.1004, 0.3738, 0.5862], ["O", 0.0735, 0.0655, 0.8644], ["O", 0.2731, 0.3172, 0.4643], ["La", 0.8706, 0.0253, 0.8333], ["O", 0.1578, 0.8197, 0.3943], ["O", 0.863, 0.5441, 0.7954], ["Hf", 0.9087, 0.2701, 0.0885], ["O", 0.4394, 0.8852, 0.3895], ["O", 0.8151, 0.8629, 0.1925], ["O", 0.7464, 0.5652, 0.3701], ["O", 0.7001, 0.3803, 0.8577], ["O", 0.3145, 0.4026, 0.938], ["La", 0.1802, 0.9653, 0.7234], ["La", 0.6712, 0.3773, 0.2821], ["La", 0.7404, 0.0586, 0.2013], ["O", 0.3357, 0.0596, 0.8003], ["O", 0.0582, 0.8672, 0.1643], ["O", 0.3672, 0.1275, 0.3319], ["O", 0.5421, 0.5437, 0.6471], ["Hf", 0.9002, 0.3695, 0.819], ["La", 0.4339, 0.5284, 0.155], ["La", 0.033, 0.713, 0.5187], ["La", 0.1946, 0.283, 0.2633], ["O", 0.2651, 0.1485, 0.0532], ["O", 0.0478, 0.3481, 0.3915], ["O", 0.5029, 0.2375, 0.9253], ["O", 0.1405, 0.1125, 0.3845], ["O", 0.8429, 0.0867, 0.3795], ["O", 0.6377, 0.986, 0.5276], ["O", 0.0446, 0.66, 0.0171], ["O", 0.5047, 0.7452, 0.0663], ["O", 0.0721, 0.3672, 0.8235], ["La", 0.0029, 0.6906, 0.8177], ["Hf", 0.3067, 0.818, 0.4894], ["Hf", 0.5597, 0.7149, 0.7255], ["La", 0.4422, 0.1735, 0.1202], ["O", 0.2882, 0.6293, 0.0461], ["O", 0.9477, 0.6648, 0.2574], ["O", 0.6146, 0.7589, 0.284], ["O", 0.9577, 0.5337, 0.4863], ["O", 0.3274, 0.4348, 0.6823], ["O", 0.8682, 0.3759, 0.23], ["Hf", 0.2704, 0.1426, 0.496], ["Hf", 0.3552, 0.7658, 0.9514], ["O", 0.1792, 0.1816, 0.6427], ["Hf", 0.7388, 0.5256, 0.9706], ["O", 0.68, 0.7115, 0.5826], ["La", 0.5276, 0.6575, 0.4399], ["La", 0.5114, 0.0174, 0.7164], ["O", 0.4429, 0.7781, 0.6119], ["O", 0.3006, 0.978, 0.5572], ["O", 0.865, 0.0153, 0.6334], ["O", 0.6833, 0.8618, 0.75]]}, "structure_after_r2scan": {"lattice_angstrom": [[11.462, 0.029, -0.194], [0.029, 11.667, -0.079], [-0.194, -0.079, 11.384]], "sites_fractional": [["Hf", 0.7692, 0.8706, 0.5878], ["Hf", 0.7811, 0.7182, 0.2937], ["Hf", 0.9285, 0.7702, 0.0896], ["La", 0.1305, 0.4748, 0.0038], ["La", 0.7599, 0.1717, 0.5445], ["O", 0.608, 0.4769, 0.0747], ["O", 0.3896, 0.3344, 0.1967], ["Hf", 0.6688, 0.2148, 0.9157], ["O", 0.1369, 0.5046, 0.2238], ["O", 0.1996, 0.8327, 0.8863], ["O", 0.3918, 0.6425, 0.8126], ["O", 0.6893, 0.0387, 0.973], ["O", 0.8877, 0.8378, 0.9355], ["Hf", 0.9848, 0.4824, 0.3116], ["O", 0.885, 0.3305, 0.646], ["O", 0.0774, 0.3041, 0.0878], ["O", 0.7822, 0.6615, 0.094], ["O", 0.3785, 0.6911, 0.2729], ["La", 0.4613, 0.3741, 0.5197], ["O", 0.6779, 0.1408, 0.7535], ["La", 0.0, 0.9891, 0.3311], ["O", 0.8926, 0.4353, 0.9966], ["Hf", 0.2903, 0.6134, 0.6625], ["O", 0.9239, 0.79, 0.6622], ["La", 0.1814, 0.7078, 0.2108], ["O", 0.3096, 0.6353, 0.4919], ["La", 0.2407, 0.2281, 0.8632], ["La", 0.7724, 0.5116, 0.5831], ["O", 0.1987, 0.7815, 0.6328], ["O", 0.3157, 0.8676, 0.1043], ["O", 0.6749, 0.3583, 0.4969], ["O", 0.6449, 0.6361, 0.8727], ["O", 0.6147, 0.1762, 0.3351], ["O", 0.7153, 0.2429, 0.0989], ["O", 0.8638, 0.2209, 0.9135], ["La", 0.6613, 0.8324, 0.9747], ["La", 0.476, 0.4492, 0.8419], ["O", 0.5382, 0.9912, 0.2116], ["O", 0.9411, 0.1122, 0.1521], ["O", 0.4627, 0.1561, 0.5468], ["La", 0.1559, 0.9876, 0.0342], ["O", 0.1225, 0.5766, 0.6789], ["O", 0.5049, 0.4809, 0.3526], ["O", 0.4871, 0.8416, 0.8522], ["O", 0.8464, 0.813, 0.4327], ["Hf", 0.4603, 0.8332, 0.2123], ["Hf", 0.5108, 0.0538, 0.3979], ["La", 0.1044, 0.3746, 0.5887], ["O", 0.0675, 0.0616, 0.8666], ["O", 0.2762, 0.3122, 0.4675], ["La", 0.8626, 0.0239, 0.8359], ["O", 0.1564, 0.8264, 0.3929], ["O", 0.8689, 0.5406, 0.7882], ["Hf", 0.9086, 0.2709, 0.0894], ["O", 0.4328, 0.8861, 0.388], ["O", 0.8134, 0.8672, 0.1881], ["O", 0.7433, 0.5679, 0.3672], ["O", 0.6959, 0.3843, 0.8608], ["O", 0.3166, 0.4047, 0.9466], ["La", 0.1728, 0.9675, 0.7225], ["La", 0.6701, 0.3772, 0.2825], ["La", 0.7399, 0.062, 0.2017], ["O", 0.3306, 0.0526, 0.8154], ["O", 0.0571, 0.8692, 0.1604], ["O", 0.3645, 0.1239, 0.3323], ["O", 0.5476, 0.5446, 0.6458], ["Hf", 0.8984, 0.3698, 0.8175], ["La", 0.424, 0.5214, 0.1525], ["La", 0.0291, 0.7147, 0.5071], ["La", 0.2021, 0.2742, 0.2609], ["O", 0.265, 0.1479, 0.0637], ["O", 0.0576, 0.3494, 0.3862], ["O", 0.4977, 0.2364, 0.9164], ["O", 0.1424, 0.1096, 0.3893], ["O", 0.8421, 0.0861, 0.3827], ["O", 0.6369, 0.9835, 0.5241], ["O", 0.0381, 0.6587, 0.0187], ["O", 0.5027, 0.7443, 0.0643], ["O", 0.0711, 0.3652, 0.822], ["La", 0.0083, 0.693, 0.8132], ["Hf", 0.3057, 0.8236, 0.4936], ["Hf", 0.5668, 0.7147, 0.7262], ["La", 0.4507, 0.1694, 0.1207], ["O", 0.2833, 0.6312, 0.038], ["O", 0.9608, 0.6673, 0.2701], ["O", 0.6134, 0.7615, 0.2861], ["O", 0.9649, 0.5298, 0.4839], ["O", 0.3292, 0.4422, 0.6772], ["O", 0.8689, 0.381, 0.2288], ["Hf", 0.2753, 0.1425, 0.5022], ["Hf", 0.3533, 0.7641, 0.9488], ["O", 0.1851, 0.1836, 0.6481], ["Hf", 0.7381, 0.5278, 0.9789], ["O", 0.683, 0.7109, 0.5863], ["La", 0.5275, 0.6589, 0.4379], ["La", 0.5065, 0.014, 0.7209], ["O", 0.4447, 0.7745, 0.6121], ["O", 0.3101, 0.9804, 0.5695], ["O", 0.8644, 0.0127, 0.636], ["O", 0.682, 0.8662, 0.7494]]}, "run_times": ["r²SCAN and HSE06 on the channel's crystal in our DFT code (8 atoms): 8 s on 16 vCPUs (Intel Xeon).", "melt, quench and vibrations of the glass with PET-MAD, 6 runs (100 atoms): 1,805 to 3,463 s each on 4 vCPUs (AMD EPYC).", "r²SCAN relaxation of the glass in our DFT code, 6 runs (100 atoms): 272 to 474 s each on 16 vCPUs (AMD EPYC, Intel Xeon).", "levels of the glass in our DFT code, once with HSE06 and twice with dielectric-dependent PBE0, 6 runs (100 atoms): 453 to 999 s each on 16 vCPUs (AMD EPYC, Intel Xeon).", "melt and quench of the insulator on the channel with PET-MAD, 10 runs (269 atoms): 678 to 1,747 s each on 16 vCPUs (AMD EPYC, Intel Xeon).", "r²SCAN relaxation of the stack in our DFT code, 10 runs (365 atoms): 218 to 701 s each on 16 vCPUs (AMD EPYC, Intel Xeon)."]}